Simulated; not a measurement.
{"formula": "RbCaPuCl6", "space_group": "P-31c", "property": "refractive index and optical absorption", "method": {"name": "r²SCAN+rVV10 by independent particles, moved to HSE06's gap, without excitons, local fields, phonons or spin–orbit coupling", "program": "dft", "known_error": "We have no test on magnets, and in our tests on 54 other crystals with direct gaps over 1.2 eV, it missed the refractive index measured below the gap by 3% on average."}, "notes": ["Spin–orbit coupling, which is left out, splits a partly filled f shell, and may change the gap and this spectrum markedly.", "The onsets share the error of HSE06's gap. We have no test on such magnets, and in our tests on four magnetic dioxides of actinides HSE06 missed the measured gap by 0.3 eV on average.", "The remaining notes are on the crystal's structure and ground state.", "A partly filled 5f shell has several states in r²SCAN, and a calculation can end in one that is up to 0.1 eV per atom above the lowest, with another gap and another ranking of the magnetic orders.", "r²SCAN puts the filled 5f levels of plutonium too high and the empty ones too low, so the real gap may be much wider than r²SCAN's, as it was by 1.5 to 2 eV in our tests of three dioxides.", "With spin–orbit coupling a gap in r²SCAN+rVV10 is usually too narrow, so it needn't be nearer the real one than the gap without.", "r²SCAN+rVV10 can choose the wrong magnetic order, or give one to a crystal that really has none."], "caution": "Some of these results are doubtful; see the notes after them.", "structure": {"cell": {"a": 7.188, "c": 13.325}, "sites": [["Rb", "2b", 0, 0, 0], ["Ca", "2c", "1/3", "2/3", 0.25], ["Pu", "2d", "2/3", "1/3", 0.25], ["Cl", "12i", 0, 0.3743, 0.6358]], "relaxed_in": "r²SCAN+rVV10", "starting_structure": "a calculated one from the Alexandria database"}, "values": {"refractive_index_at_long_wavelengths": 1.59, "electronic_permittivity": 2.52, "refractive_index_at_589_nm": 1.6, "refractive_index_at_589_nm_by_polarisation": {"across c": 1.61, "along c": 1.59}, "birefringence_at_long_wavelengths": 0.022, "birefringence_at_589_nm": 0.024, "abbe_number": 55, "onset_of_direct_absorption_at_1_per_μm_eV": 6.08, "onset_above_band_gap_eV": 2.39, "onset_of_direct_absorption_at_10_per_μm_eV": 6.36, "direct_absorption_at_589_nm_per_μm": 0, "efficiency_of_an_ideal_solar_cell_0.5_μm_thick_by_direct_absorption_percent": 0.0}, "ground_state": {"method": "r²SCAN+rVV10", "program": "dft", "energy_above_hull_meV_per_atom": 50, "magnetic_order": "ferromagnetic", "kind_of_order_is_decided_in_this_method": false}, "notes_on_the_results": {"notes": ["Every transition is moved up by 2.59 eV, which makes the least direct gap 3.71 eV, as in HSE06. The band gap in HSE06 is 3.68 eV, and without phonons nothing is absorbed between the two.", "The transition across r²SCAN+rVV10's least direct gap, at M, is forbidden or nearly so: its Kane energy 2|p|²/m is under 0.01 eV. No transition at that point up to 3.0 eV higher has a mean Kane energy of 1 eV.", "Direct absorption that is under 1 per μm, but can still matter in a thick piece, begins at the least direct gap of 3.71 eV.", "Some polarisation reaches 1 per μm at 4.00 eV, but from 4.03 to 6.06 eV none does, and only at 6.08 eV do they all. By axis, it is first reached at 6.07 eV across c and 6.08 eV along c. In between, the strongest absorption falls back to 0.00 per μm, at 4.24 eV.", "Up to 11 eV, the mean ε₂, smoothed by 0.1 eV, has peaks of 1.1 at 6.5 eV, 0.78 at 7.0 eV, 0.83 at 8.3 eV and 3.0 at 10.4 eV.", "The shift exceeds the gap that it corrects, so the strength of the absorption near the edge is uncertain. Where that absorption is strong, the index is uncertain too, even at long wavelengths. In a magnet one shift for all transitions is crude, and those within an ion's own shell, which colour many such crystals, are missing. Its magnetic order, with its orbitals, has less symmetry than the given structure, and so adds to any difference between polarisations. Domains, or warmth, would average that part out. With Pu, spin–orbit coupling could lower the edge by anything from almost nothing to about 1.2 eV, and no value from this spectrum is corrected for that. If p, d or f levels of Pu form a band edge, spin–orbit coupling mixes them, which can brighten a weak or forbidden transition, though not one that parity forbids, and can shrink the spread between polarisations. r²SCAN+rVV10 misplaces the f levels of Pu, so the transitions from or to them are unreliable.", "A weaker band lies below the main absorption, and the onset at 1 per μm may be either's.", "The remaining notes are on the crystal's structure and ground state.", "The ground state's moments on plutonium are the spins alone, without the orbital moments that spin–orbit coupling brings. The real moments on plutonium, and their order, may be quite different, or they may vanish.", "A distortion to a lower symmetry strains the crystal by up to 0.3% and shifts atoms by up to 0.03 Å, which is averaged out in the structure that is given."]}, "run_times": {"this_property": ["HSE06 single point with band energies, 2 runs (18 atoms, 18 k-points, bands at 4 k-points, spin-polarised): 5.7 to 6.9 min each on 32 vCPUs (Intel Xeon).", "PBEsol+U single point, 2 runs (18 atoms, 4 k-points, spin-polarised): 18 to 54 s each on 4 vCPUs (Intel Xeon).", "PBEsol+U search for the lowest filling of the orbitals (18 atoms, 4 k-points, spin-polarised, light settings): 2.2 min on 4 vCPUs (Intel Xeon).", "r²SCAN+rVV10 single point with independent-particle optics, 2 runs (18 atoms, 75 k-points, spin-polarised): 2.7 min (1 k-point for the optics, 64 empty bands) and 17 min (137 empty bands, k·p interpolation between the k-points) on 16 vCPUs.", "Together these used 12 vCPU-hours."]}}